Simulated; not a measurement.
{"formula": "BaAu2Al3", "space_group": "C2/m", "property": "Bader charges", "method": {"name": "r²SCAN, with Bader's analysis of the density", "program": "our DFT code", "known_error": "In our tests on over 100 crystals, our DFT code's and VASP's mean charges of an element differed by 0.01 e in the median, and by about 0.3 e at most, in perchlorates, where our DFT code's match a calculation with all the electrons."}, "notes": ["Sites are numbered by element in the order of the structure's list, and are given only where an element's atoms differ by 0.05 e or more.", "A Bader charge is not an oxidation state: in a salt it's usually smaller, and in an alloy it also counts how the atoms share the space.", "Our own script averages the atoms' charges, and gives any maximum of the density on a bond between two like atoms of a non-metal or metalloid to those atoms.", "Electrons between the atoms, as in an electride, count as an atom's unless the density has a maximum there.", "The values leave out spin–orbit coupling."], "structure": {"cell": {"a": 17.876, "b": 4.289, "c": 10.769, "beta": 101.79}, "sites": [["Ba", "2a", 0, 0, 0], ["Ba", "4i", 0.1448, 0, 0.7145], ["Au", "4i", 0.2035, 0, 0.1413], ["Au", "4i", 0.3507, 0, 0.5378], ["Au", "4i", 0.5019, 0, 0.2497], ["Al", "2d", 0, 0.5, 0.5], ["Al", "4i", 0.0554, 0, 0.3758], ["Al", "4i", 0.2168, 0, 0.3953], ["Al", "4i", 0.3054, 0, 0.0017], ["Al", "4i", 0.3596, 0, 0.7835]], "relaxed_in": "r²SCAN", "starting_structure": "a calculated one from the Alexandria database"}, "values": {"mean_charges_e": {"Ba": 1.3, "Au": -2.62, "Al": 1.31}, "charges_of_unlike_sites_e": {"Au1": -2.96, "Au2": -2.74, "Au3": -2.14, "Al1": 0.88, "Al2": 1.16, "Al3": 1.62, "Al4": 1.13, "Al5": 1.55}, "mean_basin_volumes_Å3": {"Ba": 27.0, "Au": 35.5, "Al": 12.2}}, "ground_state": {"method": "r²SCAN", "program": "our DFT code", "energy_above_hull_meV_per_atom": 43, "magnetic_order": "none"}, "run_times": {"this_property": ["Our DFT code, r²SCAN single point with Bader charges (18 atoms, 240 k-points): 16 s on 16 vCPUs (AMD EPYC)."]}}